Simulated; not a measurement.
{"film": "amorphous sp²-bonded BN", "gas": "Ar", "method": "Plane-wave PAW DFT in VASP 6.6.1, at Γ, in fixed periodic cells with one neutral molecule or atom of the gas. The learned potential PET-MAD-S 1.6, with D3, proposed the sites and paths, and chose the optimiser's steps. Any structure here was then relaxed on r²SCAN+rVV10's own forces, with a cutoff of 400 eV and VASP's standard PAW datasets for most non-metals. Those settings also gave the vibrations, and leave multiple bonds such as N₂'s about 1% too long. Energies are single points at those structures, with more accurate datasets and a cutoff of 600 eV, in r²SCAN+rVV10, rev-vdW-DF2, PBE0-D3(BJ) and r²SCAN. The last lacks long-range dispersion, and any of them may prefer another site or path than the first's. Spin is assumed to be absent. Energies have no zero-point or thermal term, unless they say so.", "cells": "The film is modelled by 5 periodic cells, with no surface, which were chosen from 12 for a low energy and a wide gap. Each was built from chosen groups, with no dangling bond, by Wooten, Winer and Weaire's bond switching on our own rough springs, at a chosen 2.1 g/cm³, so its chemistry is assumed, and a deposited film has more defects. The learned potential PET-MAD-S 1.6 then relaxed each, with or without a brief anneal, and kept whichever of 20 or more local disturbances lowered it, and r²SCAN+rVV10 relaxed it to zero stress. This case tried 5 of them, with their atoms relaxed again in VASP.", "check_against_measurements": "This case has no verdict of its own. r²SCAN+rVV10's medians, with zero-point energy, were compared with measurements by marks that were set beforehand. For He, Ne, H₂, O₂, Ar and N₂ in plain, melt-quenched amorphous SiO₂ they're 0.07 eV from silica glass's heats of solution on average, and five bind too strongly. That passes the mark of 0.1 eV, but is 64% of their mean size, so it shows little more than that they're small. SiO₂ of ordinary density that was built by bond switching does the same.", "known_errors": "These are in r²SCAN+rVV10, with percentages of the values' mean size. A case's cells scatter by 0.12 eV (33%) on average, as a standard deviation, so a median of five is itself rough. In cells of 22 films, nearly all of light elements, eight k-points, relaxing at the final settings, or single points in a second code (our DFT code) each moved the value by at most 0.006 eV (under 2%) on average, as did eight copies of the cell with one molecule, in the learned potential. A harder search from another seed found a site more than 0.05 eV lower in 1 of 30 cells, by 0.38 eV (57% of that one).", "film_alone": {"atoms_in_a_cell": {"B": 66, "N": 66}, "density_g_per_cm3": 2.12, "median_gap_at_Γ_eV": {"r²SCAN+rVV10": 2.46, "rev-vdW-DF2": 1.95, "PBE0-D3(BJ)": 4.1, "r²SCAN": 2.49}}, "definitions": "A cell's energy of solution is that of moving one molecule or atom from the vacuum to the lowest site found in that cell, and is negative where it binds. The gas has to stay whole, with no new covalent bond, though it may bind to a metal's ion, and H₂O, NH₃, HF and H₂ to any cation. The potential relaxed it from dozens of starts in each cell, and r²SCAN+rVV10 from the lowest few of those. A real film also has rare sites that cells so small lack, which could hold the first of a gas more tightly. The gas's vibrations are harmonic, with the film held. One whose force constant is negative or under 0.05 eV/Å² is listed as soft, and is raised to that wherever it's used. The film's strain energy is that of its atoms as they stand, with the gas taken away, minus the relaxed film's. Two of the film's atoms count as bonded up to 0.33 Å beyond their covalent radii's sum, but not a metal to a metal, Si or Ge, nor two cations that only share an edge. A bond is listed as broken or made only if their distance also changes by more than 0.5 Å.", "cells_with_a_value": 5, "median_energy_of_solution_eV": {"r²SCAN+rVV10": -0.28, "rev-vdW-DF2": -0.24, "PBE0-D3(BJ)": -0.19, "r²SCAN": -0.01}, "methods_with_dispersion_agree": {"on_the_sign": true, "spread_eV": 0.09, "as_a_percent_of_r²SCAN+rVV10's": 32}, "r²SCAN+rVV10's_median_with_the_gas's_zero-point_energy_eV": -0.26, "by_cell": {"cell 1": {"energy_above_the_free_gas_eV": {"r²SCAN+rVV10": -0.28, "rev-vdW-DF2": -0.25, "PBE0-D3(BJ)": -0.19, "r²SCAN": -0.01}, "r²SCAN+rVV10": {"zero-point_energy_above_the_free_gas's_eV": 0.01, "gas's_wavenumbers_per_cm": [40, 50, 120], "nearest_contacts_Å": "Ar···B 3.09, Ar···B 3.26, Ar···N 3.27, Ar···B 3.32, Ar···N 3.33, Ar···N 3.37", "gas's_Bader_charge": -0.02, "from_its_centre_to_the_untouched_film's_nearest_atom_Å": 3.05, "film's_largest_move_Å": "N 0.05", "film's_strain_energy_eV": 0.01, "film's_bonds_changed": "none", "film's_atoms_within_4_Å_of_that_centre": "B -2.41 0.59 1.84; B 2.66 -1.17 -1.48; N -1.39 1.02 2.78; B 2.65 1.25 -1.55; N 1.70 -1.32 -2.55; N 1.70 1.24 -2.63; N 2.75 -1.97 -0.27; N -2.87 -0.81 1.72; B -3.28 -1.13 0.36; N -0.97 3.06 1.35; N -2.95 1.62 0.99; N -3.52 -0.06 -0.59; N -2.41 -1.48 -2.25; B -0.69 0.04 3.57; N 0.48 3.56 -0.58; B -0.97 2.44 2.66; B -3.50 1.34 -0.30; N 2.88 2.36 -0.67; N 3.50 0.06 -1.44; B -2.30 2.88 0.90; B 0.75 -2.42 -2.82; N -1.06 -1.37 3.40; B 1.87 -0.06 -3.35; B -3.29 -0.38 -1.95; B 1.95 3.45 -0.43"}}, "cell 2": {"energy_above_the_free_gas_eV": {"r²SCAN+rVV10": 0.06, "rev-vdW-DF2": 0.12, "PBE0-D3(BJ)": 0.15, "r²SCAN": 0.35}, "r²SCAN+rVV10": {"zero-point_energy_above_the_free_gas's_eV": 0.02, "gas's_wavenumbers_per_cm": [90, 120, 170], "nearest_contacts_Å": "Ar···N 2.97, Ar···B 3.02, Ar···N 3.03, Ar···B 3.05, Ar···B 3.05, Ar···N 3.06", "gas's_Bader_charge": -0.02, "from_its_centre_to_the_untouched_film's_nearest_atom_Å": 2.79, "film's_largest_move_Å": "N 0.18", "film's_strain_energy_eV": 0.06, "film's_bonds_changed": "none", "film's_atoms_within_4_Å_of_that_centre": "N 0.67 -1.10 -2.67; B 1.69 1.71 1.83; N -0.53 -2.40 1.78; B -1.77 1.23 2.15; B -0.01 0.11 -3.05; N -1.44 2.33 1.36; N 1.00 2.75 1.04; N 1.36 -2.84 0.12; N -1.43 0.19 -2.87; N -2.79 0.23 1.67; B 2.10 -1.02 -2.30; N 2.92 1.24 1.21; B -0.18 -2.28 -2.58; B 3.39 0.03 0.69; B 0.56 -3.20 1.26; B 1.52 3.13 -0.33; B -2.70 -1.17 2.02; B -2.25 -0.95 -2.61; B -0.78 -1.73 3.05; B -0.27 3.17 1.67; N 1.35 1.11 3.15; B 1.51 -3.02 -1.27; B 0.13 0.40 3.59; N 3.16 -1.31 1.26; N -1.74 3.13 -1.06; B 2.69 -2.51 0.69; N 2.82 0.20 -2.51; B -2.11 3.17 0.34; N 0.72 1.24 -3.58; B -1.73 -3.17 1.37; N -1.15 1.17 3.54; N -2.92 -2.39 1.18; N -1.62 -2.24 -2.82; N 2.70 -2.26 -1.81"}}, "cell 3": {"energy_above_the_free_gas_eV": {"r²SCAN+rVV10": -0.28, "rev-vdW-DF2": -0.24, "PBE0-D3(BJ)": -0.19, "r²SCAN": -0.01}, "r²SCAN+rVV10": {"zero-point_energy_above_the_free_gas's_eV": 0.01, "gas's_wavenumbers_per_cm": [40, 80, 110], "nearest_contacts_Å": "Ar···B 3.16, Ar···B 3.22, Ar···N 3.25, Ar···N 3.34, Ar···N 3.37, Ar···N 3.38", "gas's_Bader_charge": -0.02, "from_its_centre_to_the_untouched_film's_nearest_atom_Å": 3.15, "film's_largest_move_Å": "N 0.04", "film's_strain_energy_eV": 0.01, "film's_bonds_changed": "none", "film's_atoms_within_4_Å_of_that_centre": "B 1.38 2.10 -1.92; B 0.99 -2.99 -0.71; N 0.00 2.30 -2.30; N 0.45 -3.25 0.63; N 0.01 -2.86 -1.79; N -2.66 -0.97 1.83; N 1.07 2.69 1.74; B -0.63 0.22 3.32; B 1.43 1.62 2.63; B -1.67 -1.84 2.39; N -0.61 -1.24 3.19; N 1.93 2.84 -0.74; N -1.79 1.00 2.98; B -2.83 0.36 2.25; B -1.79 3.13 0.58; B 2.10 2.92 0.68; B -1.37 -3.18 -1.52; B -0.94 -3.61 0.80; N 2.41 -2.85 -0.86; N -3.64 -1.13 -0.49; N 0.53 1.03 3.69; B 1.34 -3.23 1.75; B -0.46 3.57 -1.63; N 2.26 1.46 -2.91; N -1.32 3.24 1.93"}}, "cell 4": {"energy_above_the_free_gas_eV": {"r²SCAN+rVV10": -0.37, "rev-vdW-DF2": -0.34, "PBE0-D3(BJ)": -0.29, "r²SCAN": -0.11}, "r²SCAN+rVV10": {"zero-point_energy_above_the_free_gas's_eV": 0.01, "gas's_wavenumbers_per_cm": [40, 50, 80], "nearest_contacts_Å": "Ar···B 3.17, Ar···B 3.42, Ar···B 3.44, Ar···N 3.45, Ar···B 3.48, Ar···N 3.49", "gas's_Bader_charge": -0.01, "from_its_centre_to_the_untouched_film's_nearest_atom_Å": 3.17, "film's_largest_move_Å": "N 0.01", "film's_strain_energy_eV": 0.0, "film's_bonds_changed": "none", "film's_atoms_within_4_Å_of_that_centre": "B -1.96 1.88 1.63; B -0.84 0.43 3.28; B -2.87 1.66 -0.93; N 0.64 -3.11 -1.36; B 0.00 -2.45 -2.47; N -2.06 0.85 2.68; B 1.49 2.70 -1.65; N -2.93 1.86 0.54; N 0.21 2.64 -2.35; N 3.01 -0.39 -1.84; B 3.23 -1.36 -0.76; N 0.20 1.42 3.29; B -0.98 3.14 -1.64; N -3.48 0.46 -1.48; N 1.53 3.47 -0.44; N -1.17 3.04 2.03; N -1.41 -2.53 -2.61; B -3.23 -0.85 -2.02; B -2.19 -2.93 -1.39; N -2.29 2.54 -1.91; N -3.23 -1.98 -1.04; N 0.83 -1.69 -3.45; N 3.67 -1.30 0.63; B 1.54 1.01 3.54"}}, "cell 5": {"energy_above_the_free_gas_eV": {"r²SCAN+rVV10": -0.23, "rev-vdW-DF2": -0.17, "PBE0-D3(BJ)": -0.14, "r²SCAN": 0.04}, "r²SCAN+rVV10": {"zero-point_energy_above_the_free_gas's_eV": 0.02, "gas's_wavenumbers_per_cm": [70, 90, 130], "nearest_contacts_Å": "Ar···B 3.09, Ar···N 3.09, Ar···B 3.11, Ar···N 3.18, Ar···N 3.21, Ar···B 3.24", "gas's_Bader_charge": -0.01, "from_its_centre_to_the_untouched_film's_nearest_atom_Å": 2.85, "film's_largest_move_Å": "N 1.96", "film's_strain_energy_eV": 0.02, "film's_bonds_changed": {"broken": {"B–N": 4}, "made": {"B–N": 6}}, "film's_atoms_within_4_Å_of_that_centre": "B 2.20 1.49 -1.57; N -2.78 0.23 1.32; B 0.03 0.99 -2.95; N 2.98 0.47 1.01; N -0.11 -2.28 -2.25; B -3.18 0.61 -0.03; B 3.22 -0.40 -0.12; N 2.11 -1.61 2.03; N -2.72 1.81 -0.76; B 0.58 -1.25 -3.05; B -2.17 1.50 -2.09; B -2.74 -1.14 1.67; N 1.40 1.51 -2.74; N 3.14 0.26 -1.50; N -0.97 2.02 -2.67; B 2.78 1.95 0.81; B 0.11 -3.23 -1.36; N 2.46 2.49 -0.53; B 2.80 -0.35 2.26; B -1.00 -2.66 2.25; N -0.30 -0.27 -3.63; N -1.89 -1.62 2.74; B -2.69 1.30 2.27; N 3.34 -1.85 -0.12; N -1.43 -3.37 1.10; B 2.96 -1.00 -2.35; B 2.82 -2.48 1.11; N 1.95 -1.35 -3.17; N -3.88 -0.38 -0.84"}}}, "notes_on_the_results": {"doubts": ["At cell 5's lowest site, the film has settled 0.81 eV below its first form, even with the gas taken out, so that energy counts from the settled film."]}, "run_times": ["r²SCAN+rVV10 relaxation and vibrations of the free gas, in VASP (1 atoms): 98 s on 16 vCPUs (Intel Xeon).", "single points in r²SCAN+rVV10, then rev-vdW-DF2, then r²SCAN, then PBE0-D3(BJ), in VASP, 18 runs (1 to 133 atoms): 177 to 2,303 s each on 16 vCPUs (AMD EPYC, Intel Xeon).", "r²SCAN+rVV10 relaxation of the film alone, in VASP, 12 runs (132 atoms): 158 to 689 s each on 16 vCPUs (AMD EPYC, Intel Xeon).", "the search for sites and paths with the learned potential PET-MAD-S 1.6, 5 runs (133 atoms): 1,494 to 6,090 s each on 16 vCPUs (AMD EPYC).", "r²SCAN+rVV10 relaxation of the gas at a site, in VASP, 16 runs (133 atoms): 128 to 533 s each on 16 vCPUs (AMD EPYC, Intel Xeon).", "r²SCAN+rVV10 search for the saddle at a top, in VASP, 11 runs (133 atoms): 314 to 1,615 s each on 16 vCPUs (AMD EPYC, Intel Xeon).", "r²SCAN+rVV10 relaxations from both sides of the highest top, in VASP, 5 runs (133 atoms): 1,048 to 1,535 s each on 16 vCPUs (AMD EPYC, Intel Xeon).", "single points in r²SCAN+rVV10, in VASP, 10 runs (132 atoms): 181 to 491 s each on 16 vCPUs (AMD EPYC, Intel Xeon).", "r²SCAN+rVV10 vibrations of the gas in the held film, in VASP, 10 runs (133 atoms): 310 to 683 s each on 16 vCPUs (AMD EPYC, Intel Xeon)."]}